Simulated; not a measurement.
{"formula": "CsInCl3", "space_group": "I4/m", "property": "relaxed structure and ground state", "method": {"name": "r²SCAN0", "program": "dft", "in_general": "The crystal is relaxed with density functional theory in a plane-wave PAW code, using r²SCAN0, a hybrid of r²SCAN with a quarter of exact exchange, with spin. DFT starts from a learned potential's guess (PET-MAD or PET-OMat) where that lies near the starting structure, and from the starting structure too where the guess goes far. A few collinear magnetic orders are tried wherever a moment survives, and the relaxation keeps the starting symmetry unless such an order lowers it. All this is at 0 K, for perfectly ordered crystals, without zero-point energy, spin–orbit coupling, a Hubbard U or long-range dispersion forces. Here r²SCAN relaxes each crystal first and searches its magnetic orders. r²SCAN0 then relaxes it again on a coarser k-mesh, and its energy is corrected to the usual mesh by the change that r²SCAN shows between the two. In HSE06, where we tested it, that leaves an error of about 2 meV per atom in an insulator, and up to 20 in a metal. Where both functionals give a crystal no moments and a gap of over 0.15 eV, and r²SCAN shows that the coarser mesh displaces its structure, that is corrected in the same way.", "caveats": ["Here k is in the reciprocal axes of the conventional cell. r²SCAN0 is meant for wide gaps. In our tests, those that it put under 5 eV were 0.8 eV too wide on average."]}, "structure": {"cell": {"a": 17.075, "c": 11.089}, "sites": [["Cs", "4d", 0, 0.5, 0.25], ["Cs", "16i", 0.1092, 0.2117, 0.2207], ["In", "2a", 0, 0, 0], ["In", "2b", 0, 0, 0.5], ["In", "8h", 0.0925, 0.6934, 0], ["In", "8h", 0.243, 0.4177, 0], ["Cl", "4e", 0, 0, 0.274], ["Cl", "8h", 0.049, 0.8339, 0], ["Cl", "8h", 0.0478, 0.3507, 0], ["Cl", "8h", 0.1365, 0.5543, 0], ["Cl", "8h", 0.233, 0.7394, 0], ["Cl", "8h", 0.3645, 0.5598, 0], ["Cl", "16i", 0.0936, 0.6976, 0.2294]], "relaxed_in": "r²SCAN0", "starting_structure": "a calculated one from the Open Quantum Materials Database", "before_relaxation": {"space_group": "I4/m", "cell": {"a": 17.144, "c": 11.125}, "sites": [["Cs", "4d", 0, 0.5, 0.25], ["Cs", "16i", 0.1081, 0.2121, 0.2206], ["In", "2a", 0, 0, 0], ["In", "2b", 0, 0, 0.5], ["In", "8h", 0.0928, 0.6943, 0], ["In", "8h", 0.244, 0.4163, 0], ["Cl", "4e", 0, 0, 0.2711], ["Cl", "8h", 0.0482, 0.8363, 0], ["Cl", "8h", 0.0486, 0.351, 0], ["Cl", "8h", 0.1374, 0.5544, 0], ["Cl", "8h", 0.2351, 0.7421, 0], ["Cl", "8h", 0.3642, 0.5626, 0], ["Cl", "16i", 0.0942, 0.6995, 0.2325]]}}, "values": {"volume_Å3_per_atom": 32.33, "density_g_per_cm3": 3.64, "formation_energy_eV_per_atom": -1.758, "band_gap_eV": 3.81, "least_direct_gap_eV": 3.94, "magnetic_order": "none"}, "notes_on_the_results": {"notes": ["Relaxed CsInCl₃: space group I4/m, 50 atoms in the primitive cell, 32.33 Å³ per atom, 3.64 g/cm³", "Neighbours: Cs1 has 12 Cl (8 at 3.74 and 4 at 3.85 Å) [CsCl₁₂ cuboctahedron]. Cs2 has 11 Cl at 3.46 to 4.15 Å. In1 has 6 Cl (4 at 2.96 and 2 at 3.04 Å) [InCl₆ octahedron]. In2 and In3 have 6 Cl at 2.49 to 2.55 Å [InCl₆ octahedron]. In4 has 7 Cl at 2.96 to 3.52 Å [distorted InCl₇ pentagonal bipyramid]. Cl1, Cl2, Cl4 and Cl7 have 2 In (1 at 2.49 to 2.55 and 1 at 2.96 to 3.11 Å) (160 to 180° apart) and 4 Cs at 3.69 to 4.15 Å. Cl3 and Cl5 have 2 In (1 at 2.51 to 2.53 and 1 at 3.17 to 3.52 Å) and 4 Cs at 3.57 to 3.93 Å. Cl6 has 3 In (1 at 2.53, 1 at 3.19 and 1 at 3.49 Å) and 2 Cs at 3.46 Å.", "Formation energy: −1.758 eV per atom, from bcc Cs (space group Im-3m), tetragonal In (space group I4/mmm) and Cl₂ molecules.", "Magnetism: no moments.", "r²SCAN had relaxed the crystal to 32.38 Å³ per atom.", "Band gap (r²SCAN0): 3.81 eV, indirect, from the zone-boundary point k = (0.5, 0.5, 0) to the zone-boundary point k = (0.5, 0, 0.5). The least direct gap is 3.94 eV, at the zone-boundary point k = (0.5, 0, 0.5). On this structure r²SCAN's gap is 2.45 eV, and its least direct gap is 2.57 eV. Here k is in the reciprocal axes of the conventional cell. r²SCAN0 is meant for wide gaps. In our tests, those that it put under 5 eV were 0.8 eV too wide on average."]}, "run_times": {"this_calculation": ["The learned potential PET-MAD, first guess at the structure, which DFT may not use (50 atoms): 18 s on 4 vCPUs (AMD EPYC).", "r²SCAN single point, 3 runs (50 atoms): from 19 s (2×2×2 k-mesh) to 23 s (45 k-points) on 16 vCPUs, summing to 64 s.", "r²SCAN relaxation, 2 runs (50 atoms): 29 s (45 k-points, 2 steps) and 47 s (2×2×2 k-mesh, 7 steps) on 16 vCPUs (AMD EPYC).", "r²SCAN0 relaxation (50 atoms, 2×2×2 k-mesh, 8 steps): 3.1 min on 32 vCPUs (AMD EPYC).", "r²SCAN single point with band energies, 2 runs (50 atoms, 2×2×2 k-mesh): 55 s (bands at 34 k-points) and 57 s (bands at 39 k-points) on 16 vCPUs (Intel Xeon).", "r²SCAN0 single point with band energies (50 atoms, 3 k-points, bands at 2 k-points): 42 s on 32 vCPUs (AMD EPYC).", "Together these used 3.2 vCPU-hours."]}}